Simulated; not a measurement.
{"formula": "NaCaMnCl5", "space_group": "C2/c", "property": "magnetic ground state among collinear orders", "method": {"name": "r²SCAN+U+rVV10 (U = 1.7 eV on Mn)", "program": "dft", "known_error": "On oxides and halides with a U in our tests, it told rightly whether a magnet has a net moment or is an antiferromagnet in 158 of 184, missed measured ordered moments by 0.3 μB on average, and gave an order to 10 of 11 that really have none. Its competing phases and elements may have used any of our builds. Put on one zero, their energies agreed within 0.13 meV per atom in nine of ten, but about one magnetic run in fifty ended in another state."}, "notes": ["The moments are spins alone, and a site's is that within a sphere whose radius is about 0.4 of its atom's shortest bond.", "A label such as Cl2 counts that element's sites, in the structure's order.", "In our tests on five chlorides and bromides, the gap in r²SCAN with a U was up to 1.5 eV too narrow."], "caution": "Some of these results are doubtful; see the notes after them.", "values": {"magnetic_order": "antiferromagnetic", "kind_of_order_is_decided_in_this_method": false, "net_moment_μB_per_formula_unit": 0.0, "site_moments_μB": {"Mn": [4.33, -4.33], "Cl2": [0.03, -0.03], "Cl3": [0.03, -0.03]}, "list_of_orders": [{"order": "the ground state's order (spins opposed in none of the Mn–Mn pairs at 5.28 Å and all at 6.33 Å)", "energy_meV_per_magnetic_atom": -0.4}, {"order": "spins opposed in half of the Mn–Mn pairs at 5.28 Å and half at 6.33 Å", "energy_meV_per_magnetic_atom": -0.4}, {"order": "spins opposed in all of the Mn–Mn pairs at 5.28 Å and none at 6.33 Å", "energy_meV_per_magnetic_atom": -0.4}, {"order": "spins opposed in half of the Mn–Mn pairs at 5.28 Å and none at 6.33 Å", "energy_meV_per_magnetic_atom": -0.2}, {"order": "parallel spins", "energy_meV_per_magnetic_atom": 0}]}, "structure": {"cell": {"a": 8.533, "b": 11.556, "c": 9.504, "beta": 112.45}, "sites": [["Na", "4e", 0, 0.3486, 0.25], ["Ca", "4a", 0, 0, 0], ["Mn", "4e", 0, 0.6812, 0.25], ["Cl", "4e", 0, 0.1063, 0.25], ["Cl", "8f", 0.1508, 0.1981, 0.6453], ["Cl", "8f", 0.1682, 0.4441, 0.947]], "relaxed_in": "r²SCAN+U+rVV10 (U = 1.7 eV on Mn)", "starting_structure": "a calculated one from the Alexandria database"}, "ground_state": {"method": "r²SCAN+U+rVV10", "program": "dft", "energy_above_hull_meV_per_atom": 73}, "notes_on_the_results": {"notes": ["By their coarse meshes of k-points, the list's energies can be several meV off.", "The lowest orders that were compared lie within 1 meV per magnetic atom of each other, so in this method the crystal would order only below about 10 K, if at all, unless other pairs of spins couple more strongly.", "The magnetic order is undecided, since the lowest states are too close to rank with confidence. One of them has a net moment of 5.0 μB per formula unit, and the values are for another. Spins are parallel out to 5.28 Å, and opposed in all of the Mn–Mn pairs at 6.33 Å and in all at 7.18 Å. The spins form alternating (1 0 −1) layers, 3.7 Å apart.", "This is the lowest state found from ten collinear starts. The list's distances and energies, per Mn, are from rougher runs with fewer k-points, on the structure relaxed from parallel spins. With the full k-points, and relaxed only where that promised a gain, this state lies 0.4 meV per Mn below parallel spins. Relaxing this order promised next to no gain, so its structure is the one to which the parallel start relaxed. The gap depends on the order: in r²SCAN+U+rVV10 and on the same k-points, another state, with a net moment of 5.0 μB per formula unit, has a gap that is 0.22 eV narrower. The list leaves out further states, from −0.2 up."]}}